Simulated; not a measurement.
{"formula": "K3SrNi2F9", "space_group": "P-3m1", "property": "magnetic ground state among collinear orders", "method": {"name": "r²SCAN+U (U = 2.4 eV on Ni)", "program": "dft", "known_error": "On oxides and halides with a U in our tests, it told rightly whether a magnet has a net moment or is an antiferromagnet in 158 of 184, missed measured ordered moments by 0.3 μB on average, and gave an order to 10 of 11 that really have none. Its competing phases and elements may have used any of our builds. Put on one zero, their energies agreed within 0.13 meV per atom in nine of ten, but about one magnetic run in fifty ended in another state."}, "notes": ["The moments are spins alone, and a site's is that within a sphere whose radius is about 0.4 of its atom's shortest bond.", "A label such as F2 counts that element's sites, in the structure's order.", "In our tests on five chlorides and bromides, the gap in r²SCAN with a U was up to 1.5 eV too narrow. We have tested no fluoride, whose gap may be several eV too narrow."], "caution": "Some of these results are doubtful; see the notes after them.", "values": {"magnetic_order": "antiferromagnetic", "kind_of_order_is_decided_in_this_method": true, "net_moment_μB_per_formula_unit": 0.0, "site_moments_μB": {"Ni": [1.74, -1.74], "F2": [0.03, -0.03]}, "list_of_orders": [{"order": "the ground state's order (spins opposed in all of the Ni–Ni pairs at 4.11 Å and all at 6.35 Å)", "energy_meV_per_magnetic_atom": -28}, {"order": "spins opposed in all of the Ni–Ni pairs at 4.11 Å and none at 6.35 Å", "energy_meV_per_magnetic_atom": -28}, {"order": "spins opposed in 2/3 of the Ni–Ni pairs at 4.11 Å and 1/3 at 6.35 Å", "energy_meV_per_magnetic_atom": -19.2}, {"order": "spins opposed in 2/3 of the Ni–Ni pairs at 4.11 Å and 2/3 at 6.35 Å", "energy_meV_per_magnetic_atom": -19.0}, {"order": "parallel spins", "energy_meV_per_magnetic_atom": 0}]}, "structure": {"cell": {"a": 5.852, "c": 7.716}, "sites": [["K", "1a", 0, 0, 0], ["K", "2d", "1/3", "2/3", 0.2771], ["Sr", "1b", 0, 0, 0.5], ["Ni", "2d", "1/3", "2/3", 0.8483], ["F", "3e", 0.5, 0, 0], ["F", "6i", 0.1743, 0.8257, 0.7009]], "relaxed_in": "r²SCAN+U (U = 2.4 eV on Ni)", "starting_structure": "a calculated one from the Alexandria database"}, "ground_state": {"method": "r²SCAN+U", "program": "dft", "energy_above_hull_meV_per_atom": 58}, "notes_on_the_results": {"notes": ["By their coarse meshes of k-points, the list's energies can be several meV off.", "Spins are opposed in all of the Ni–Ni pairs at 4.11 Å and in none at 5.85 Å. The spins form alternating (001) layers, 2.3 to 5.4 Å apart. The pairs that F bridges at over 140° are Ni–F–Ni at 4.11 Å (180°), all opposed.", "This is the lowest state found from nine collinear starts. The list's distances and energies, per Ni, are from rougher runs with fewer k-points, on the structure relaxed from parallel spins. With the full k-points, and relaxed only where that promised a gain, this state lies 28 meV per Ni below parallel spins. Relaxing this order promised next to no gain, so its structure is the one to which the parallel start relaxed. The list leaves out further states, from −9.8 up."]}}